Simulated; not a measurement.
{"subject": "Diffusion of one Pt adatom on Nb(110)", "series": ["Adatoms on Nb(110), in which the adatom changes", "Pt adatoms on metals' bcc (110) faces, in which the substrate's metal changes"], "substrate": "The cell has Nb₆₄ and one adatom, in 11.41 × 11.41 Å at 109°, and is 22.5 Å high. It was cut from the bcc crystal (a = 3.294 Å in r²SCAN+rVV10), with close-packed rows along x, and its lowest 32 atoms are held. The clean slab was relaxed in each semilocal method, also from one random shake, which found nothing lower by over 0.02 eV. No other reconstruction was tried, whatever the real face does.", "method": {"r²SCAN+rVV10": "Plane-wave PAW in the DFT code, with a cutoff of 570 eV (the middle of a smooth one), 3 × 3 k-points centred on Γ, Gaussian smearing of 0.15 eV extrapolated to zero, and a dipole correction. Sites and saddles were run without spin, unless a test of each found a lower magnetic state. Each site and saddle is converged to 0.03 eV/Å on DFT's own forces, and each saddle's DFT curvature along its path is negative or nearly zero, unless a doubt says otherwise. Forces had an SCF tolerance of 1e-6 eV an atom, which is looser than the default. Each energy had the default, and the program's search for lower electronic states.", "PBEsol": "Converged in the same way at its own lattice constant (-0.7%), with a cutoff of 420 eV. Its points began at r²SCAN+rVV10's, and it had no search of its own for other sites or paths.", "RPBE": "Converged in the same way at its own lattice constant (+1.1%), with a cutoff of 420 eV. Its points began at r²SCAN+rVV10's, and it had no search of its own for other sites or paths.", "search": "The learned potential PET-MAD-S v1.6.0 and then PET-OMAD-S v1.0.0, corrected to this case's 9 r²SCAN+rVV10 points, proposed the structures. From 6 unlike places it found 1 site and traced 2 paths between sites, and 2 exchanges with one surface atom, of which DFT followed the lowest if it came within about 0.6 eV of the hops. Every energy here is DFT's, but which sites a saddle joins, and the stability of each point in other directions, rest on that corrected potential. An exchange that DFT didn't follow can still end far below the adatom's lowest site.", "left_out": "The energies have no zero-point or thermal part, and no spin–orbit coupling. The cell is neutral, and the surface has no defects but those named."}, "known_errors": ["Against 87 measured barriers on flat faces, mostly of metals, r²SCAN+rVV10's median error is 26% (0.08 eV), more often too high than too low, which misses our mark of 20%. Between cases that share an adatom or a substrate and differ by over 0.1 eV, it has the right order in 169 of 186 pairs, with a mean error of 47% of the mean difference. The measurements have errors too, and those of different laboratories sometimes differ severalfold. On the 67 that all three have, the median errors are 25% in r²SCAN+rVV10, 26% in PBEsol and 19% in RPBE.", "Against 26 measured adsorption energies of metal atoms, nearly all on metals, r²SCAN+rVV10's median error is 26% (0.53 eV; always guessing the measured median gives 15%), and it binds too strongly in 21. That misses our mark of 10%.", "A harder search from other starts, begun on another potential, was made for 24 random cases of this sort. It changed none of 31 barriers by over 0.03 eV, and 2 more had a value in only one of the searches. Rearranged structures are only met by chance, and it met one over 0.1 eV below the usual search's lowest in 1 of those cases. In one its lowest site was 1.6 eV (20%) higher.", "In 15 random cases on flat metals, two more layers with a finer k-mesh and more vacuum changed barriers by a mean of 0.01 eV (2% of their mean size) and at most 0.03 eV, and adsorption energies by a mean of 0.04 eV (1% or less of their mean size) and at most 0.14 eV. In 1 case the larger cell gave no barrier. In one more the two cells' lowest sites were unlike structures, 2.8 eV apart.", "In 11 random cases on flat metals, a wider cell changed barriers by a mean of 0.01 eV (3% of their mean size) and at most 0.07 eV, and adsorption energies by a mean of 0.04 eV (1% of their mean size) and at most 0.11 eV. In one more the two cells' lowest sites were unlike structures, 1.1 eV apart."], "meanings": "An adsorption energy is from the clean slab and the free atom, and is negative where the atom binds. A barrier for hopping is the highest saddle on the lowest route that was found from the adatom's lowest site to a copy of it, less that site's energy. A structure counts as rearranged, and not as a site, if an atom of the slab has left its place, or if the adatom lies over 2 Å below where it would touch the slab from above (by covalent radii).", "energies_eV": {"barrier for hopping, in the easiest direction": {"r²SCAN+rVV10": 0.558, "PBEsol": 0.575, "RPBE": 0.523}, "adsorption energy": {"r²SCAN+rVV10": -7.061, "PBEsol": -7.207, "RPBE": -6.083}}, "agreement_between_methods": ["The barrier for hopping spans 0.052 eV among these 3 methods, or 9% of their mean size.", "The adsorption energy spans 1.124 eV among these 3 methods, or 17% of their mean size.", "They agree on the sign of each energy that more than one of them gives."], "rates_per_second": {"about": "At 25, 100, 250 and 400 °C, for crossing one copy of that saddle from the site that its barrier counts from, by transition-state theory with no tunnelling or recrossing. Every method takes r²SCAN+rVV10's prefactors, which treat the adatom alone, on a held slab, as a quantum harmonic oscillator. The prefactors haven't been checked against measurements, and an error of 0.1 eV in a barrier changes a rate 49-fold at 25 °C and 5.6-fold at 400 °C.", "hopping, in the easiest direction": {"prefactor": "1.0e12, 1.0e12, 1.0e12, 1.0e12 (from vibrations of 1.1, 2.7 and 4.2 THz at the site, and 2.6 and 4.3 THz across the saddle)", "r²SCAN+rVV10": "3.9e2, 3.0e4, 4.4e6, 7.0e7", "PBEsol": "2.0e2, 1.8e4, 3.0e6, 5.2e7", "RPBE": "1.5e3, 9.1e4, 9.6e6, 1.3e8", "fastest_over_slowest": "7.6, 5, 3.2, 2.5"}}, "routes_in_r²SCAN+rVV10": {"barrier for hopping, in the easiest direction": "Routes of this height span the whole plane. On the corrected potential one of them has 1 move, of 2.9 Å, and advances by (2.9, 0.0) Å."}, "sites_and_saddles_in_r²SCAN+rVV10": {"lowest site": {"place": "a long bridge (the lattice's own site)", "nearest_neighbours_A": "2 Nb at 2.54, 1 Nb at 2.91, 1 Nb at 2.92", "height_over_the_clean_slab's_outermost_atom_A": 1.89, "most_displaced_atom_of_the_slab": "Nb, by 0.10 Å", "adatom's_Bader_charge_e": -1.02, "adatom's_Hirshfeld_moment_muB": 0.0, "change_in_the_work_function_eV": -0.1, "atoms_around_the_adatom_A": "Pt 0.00 0.00 0.00; Nb 0.99 1.40 -1.87; Nb -0.99 -1.40 -1.87; Nb 1.88 -1.33 -1.79; Nb -1.88 1.33 -1.79; Nb 0.00 0.00 -4.11"}, "saddle of the hop": {"energy_over_the_lowest_site_eV": 0.558, "place": "a short bridge", "nearest_neighbours_A": "2 Nb at 2.49", "height_over_the_clean_slab's_outermost_atom_A": 1.91, "most_displaced_atom_of_the_slab": "Nb, by 0.16 Å", "adatom's_Bader_charge_e": -1.02, "adatom's_Hirshfeld_moment_muB": 0.0, "change_in_the_work_function_eV": -0.09, "adatom's_rough_share_of_the_motion_along_the_path": 0.93, "atoms_around_the_adatom_A": "Pt 0.00 0.00 0.00; Nb 0.56 -1.48 -1.93; Nb -0.56 1.48 -1.93; Nb 2.27 1.31 -1.79; Nb -2.27 -1.31 -1.79; Nb -3.36 1.39 -1.88; Nb 3.36 -1.40 -1.89"}}, "clean_surface": {"work_function_eV": {"r²SCAN+rVV10": 4.67, "PBEsol": 4.6, "RPBE": 4.35}, "top_layer's_d_band_centre_from_the_Fermi_level_eV": {"r²SCAN+rVV10": {"Nb": 0.98}}}, "free_atom": {"moment_muB": {"r²SCAN+rVV10": 2.0, "PBEsol": 2.0, "RPBE": 2.0}, "has_fractional_occupations_in": ["PBEsol"]}, "run_times": ["r²SCAN+rVV10 relaxation of a bulk metal in the DFT code (1 atoms): 10 s on 8 vCPUs (AMD EPYC).", "r²SCAN+rVV10 relaxation of a clean slab (64 atoms): 424 s on 16 vCPUs (AMD EPYC).", "search for sites and paths on the learned potential PET-MAD-S v1.6.0 (65 atoms): 254 s on 8 vCPUs (AMD EPYC).", "r²SCAN+rVV10 single points that steer the search in the DFT code, 2 runs (65 atoms): 19 s each on one H100.", "search for sites and paths on the learned potential PET-OMAD-S v1.0.0, corrected to the DFT points so far, 2 runs (65 atoms): 110 to 204 s each on 8 vCPUs (AMD EPYC).", "r²SCAN+rVV10 points that settle a minimum, and its search for lower states, in the DFT code (65 atoms): 49 s on one H100.", "r²SCAN+rVV10 points that settle a saddle, and its search for lower states, in the DFT code (65 atoms): 69 s on one H100.", "r²SCAN+rVV10 single point of a clean slab, with the search for lower states, in the DFT code (64 atoms): 35 s on one H100.", "r²SCAN+rVV10 states of a free atom in the DFT code (1 atoms): 323 s on 8 vCPUs (AMD EPYC).", "r²SCAN+rVV10 single points for the adatom's vibrations in the DFT code, 2 runs (65 atoms): 27 to 29 s each on one H100.", "PBEsol relaxation of a bulk metal in the DFT code (1 atoms): 8 s on 8 vCPUs (AMD EPYC).", "PBEsol relaxation of a clean slab, 2 runs (64 atoms): 22 to 318 s each on 16 vCPUs (AMD EPYC).", "PBEsol single point of a clean slab, with the search for lower states, in the DFT code (64 atoms): 333 s on 16 vCPUs (AMD EPYC).", "PBEsol states of a free atom in the DFT code (1 atoms): 16 s on 8 vCPUs (AMD EPYC).", "PBEsol points that settle a minimum, and its search for lower states, in the DFT code (65 atoms): 29 s on one H100.", "PBEsol points that settle a saddle, and its search for lower states, in the DFT code (65 atoms): 27 s on one H100.", "RPBE relaxation of a bulk metal in the DFT code (1 atoms): 8 s on 8 vCPUs (AMD EPYC).", "RPBE relaxation of a clean slab, 2 runs (64 atoms): 37 to 348 s each on 16 vCPUs (AMD EPYC).", "RPBE single point of a clean slab, with the search for lower states, in the DFT code (64 atoms): 356 s on 16 vCPUs (AMD EPYC).", "RPBE states of a free atom in the DFT code (1 atoms): 24 s on 8 vCPUs (AMD EPYC).", "RPBE points that settle a minimum, and its search for lower states, in the DFT code (65 atoms): 27 s on one H100.", "RPBE points that settle a saddle, and its search for lower states, in the DFT code (65 atoms): 29 s on one H100."]}